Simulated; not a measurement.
{"formula": "MgNiSi", "space_group": "I4/mmm", "property": "optical response and colour of a metal", "method": {"name": "r²SCAN", "program": "dft", "known_error": "In our tests on 21 metals, its reflectance near 633 nm missed the measured one by 4 percentage points in the median, but by 19 to 28 in copper, TiN and AuAl₂, and in an earlier test by 38 in VN."}, "notes": ["The spectrum is that of independent particles, without local fields or spin–orbit coupling. The free electrons' damping isn't calculated, but taken as 0.1 eV. The transitions between bands are smeared by 0.1 eV, and their lifetimes, which would smooth peaks and dips, are left out.", "A reflectance is a flat surface's at normal incidence, and the colour is that of its mirror reflection in daylight. They and ε are means over polarisations. The film is free-standing and has that mean ε, and the sunlight is AM1.5G. The sphere is far smaller than the wavelength, and a value for a range is a mean over photon energy.", "The lowest plasmon is taken as the first energy at which ε₁ rises through zero with an ε₂ under 2, or under 5 if that zero is sharp. The strongest peak of energy loss can lie far higher. Over 8 eV ε₁ often grazes zero, so the plasmon can be many eV wide, and another zero could have counted. Its energy hasn't been tested against measurement."], "caution": "The crystal's structure or ground state is in some doubt; see the notes after the results.", "structure": {"cell": {"a": 3.897, "c": 11.813}, "sites": [["Mg", "4e", 0, 0, 0.1574], ["Ni", "4c", 0, 0.5, 0], ["Si", "4e", 0, 0, 0.391]], "relaxed_in": "r²SCAN", "starting_structure": "a calculated one from the Alexandria database"}, "values": {"unscreened_plasma_energy_of_free_electrons_eV": 5.24, "least_unscreened_plasma_energy_over_polarisations_eV": 3.27, "polarisation_of_plasmon_and_onset": "across c", "lowest_plasmon_eV": 16.72, "interband_onset_eV": null, "reflectance_percent": {"450 nm": 42, "550 nm": 44, "633 nm": 50, "650 nm": 53}, "permittivity_at_633_nm": {"ε1": -3.0, "ε2": 10}, "interband_ε2": {"0.5 eV": 32, "0.75 eV": 21, "1 eV": 14, "1.25 eV": 15, "1.5 eV": 17, "2 eV": 9.7, "3 eV": 9.1, "5 eV": 8.8}, "plasmonic_quality_−ε1/ε2_at_633_nm": 0.29, "colour_CIELAB": {"L*": 73, "a*": 0, "b*": 3, "C*": 3}, "sunlight_absorbed_by_an_opaque_piece_percent": 43, "daylight_through_a_10_nm_film_percent": 39, "width_of_hyperbolic_range_eV": 0.0, "absorption_of_a_small_sphere_in_water_um2_per_um3": {"400 to 700 nm": 23, "700 to 1350 nm": 6.6}, "mean_interband_ε2_from_800_to_2500_nm": 18}, "ground_state": {"method": "r²SCAN", "program": "dft", "energy_above_hull_meV_per_atom": 48, "magnetic_order": "none"}, "notes_on_the_results": {"notes": ["The free electrons' plasma energy is 5.24 eV (6.0 across c and 3.3 along c). The plasmon is given for light polarised across c, where the crystal conducts best. That polarisation's ε₁ first rises through zero at 3.19 eV, but with an ε₂ of 7.2 that is too damped to count as a plasmon. The lowest zero that is sharp, or has little loss, is the plasmon at 16.72 eV.", "For light polarised across c, the ε₂ of the transitions between bands is already over 1 at 0.3 eV, the lowest energy that is looked at, so no onset is given. A clear window, in which it stays under 1 just above the plasmon, is looked for only where the plasmon lies under 5 eV.", "At 633 nm, by axis, ε is −4.9 + 11i across c and 0.68 + 9.7i along c. Depending on the polarisation, it reflects 55% across c and 40% along c, a contrast of 15 points.", "The absorption of a small sphere of it in water has no strong, clear peak between 0.5 and 5 eV, but rises to 50 μm² per μm³ by 5 eV. The sphere's plasmon needs ε₁ near −3.5 and a small ε₂.", "From 1.93 eV to 3.19 eV, ε₁ is negative for one polarisation and positive for another, and that is the widest of several such stretches. But to count as hyperbolic it has to be larger in size than ε₂ in both, and no such range is 0.05 eV wide. Within that stretch it comes nearest at 2.05 eV, where ε is −3.7 + 10i across c and 3.1 + 8.5i along c.", "The remaining notes are on the crystal's structure and ground state.", "The crystal lies 48 meV per atom above another structure of this formula, one built by analogy with a form of MgNiGe, in space group Pnma."]}, "run_times": {"this_property": ["r²SCAN single point with independent-particle optics (6 atoms, 800 k-points, 400-point k-mesh for the optics, 72 bands, k·p interpolation between the k-points): 57 s on 4 vCPUs (Intel Xeon)."]}}